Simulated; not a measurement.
{"formula": "Ca2RhNbO6", "space_group": "P2_1/c", "property": "dielectric response", "method": {"name": "r²SCAN perturbation theory, at 0 K", "program": "dft"}, "notes": ["In our tests on crystals that have gaps under 1.5 eV and no Pb or Bi, the electronic permittivity was up to 40% off.", "The indices and the reflectance, at normal incidence, hold well below the gap and above the vibrations, and the polarisability is by Clausius and Mossotti's relation. A single permittivity is a mean over directions, and the single index and the reflectance follow from the mean electronic permittivity. The principal indices are listed lowest first, and the birefringence is their spread.", "Tensors have x along a and y in the plane of a and b, and a Born tensor is that of the atom at its site's listed position, with a row for each direction of the field. An element's sites are numbered in the structure's order.", "The listed frequencies are harmonic, at Γ and transverse, with each degenerate set given once. Stability away from Γ wasn't calculated.", "The remaining notes are on the crystal's structure and ground state.", "In our tests on compounds of Rh, Ir, Pd, Pt or Au with oxygen or a halogen, the gap in r²SCAN was typically 30 to 50% narrower than HSE06's, which may itself be too wide."], "caution": "Some of these results are doubtful; see the notes after them.", "values": {"static_permittivity": 22.5, "electronic_permittivity": 6.4, "ionic_permittivity": 16.1, "refractive_index": 2.53, "principal_refractive_indices": [2.501, 2.523, 2.564], "birefringence": 0.064, "reflectance_below_the_gap": 0.188, "electronic_polarisability_Å3_per_formula_unit": 18.0, "static_permittivity_tensor": [[21.9, 0, 0.5], [0, 21.9, 0], [0.5, 0, 23.5]], "electronic_permittivity_tensor": [[6.28, 0, 0.05], [0, 6.58, 0], [0.05, 0, 6.34]], "born_charges_e": [{"site": "Ca", "mean": 2.5, "tensor": [[2.52, 0.13, 0.01], [0.24, 2.51, -0.03], [-0.03, 0.03, 2.47]]}, {"site": "Rh", "mean": 2.76, "tensor": [[2.68, -0.01, 0.17], [0.16, 2.8, 0.05], [-0.03, -0.03, 2.79]]}, {"site": "Nb", "mean": 8.29, "tensor": [[8.23, 1.05, 1.47], [-0.92, 8.38, 0.01], [-1.21, -0.46, 8.26]]}, {"site": "O1", "mean": -2.65, "tensor": [[-3.36, 1.37, -0.41], [1.88, -3.04, 0.23], [-0.02, -0.03, -1.55]]}, {"site": "O2", "mean": -2.7, "tensor": [[-2.9, -1.87, -0.41], [-1.45, -3.62, -0.49], [0.07, -0.17, -1.57]]}, {"site": "O3", "mean": -2.68, "tensor": [[-1.72, -0.03, -0.01], [0.11, -1.44, 0.05], [0.6, 0.3, -4.87]]}], "infrared_active_frequencies_cm-1": [108, 129, 144, 155, 174, 186, 187, 203, 214, 234, 270, 275, 285, 287, 300, 303, 303, 335, 336, 349, 357, 364, 367, 389, 411, 418, 468, 532, 533, 553, 553, 558, 559], "permittivity_that_each_adds": [0.01, 0.15, 0.15, 0.91, 0.0, 0.03, 1.07, 1.06, 1.11, 0.02, 0.28, 1.01, 0.33, 1.77, 0.14, 0.12, 0.32, 0.77, 0.0, 1.18, 0.18, 0.36, 0.78, 0.77, 0.23, 0.08, 0.06, 1.06, 0.09, 1.1, 0.1, 0.04, 0.78], "other_optical_frequencies_cm-1": [163, 167, 170, 186, 199, 217, 222, 246, 256, 266, 311, 346, 355, 359, 416, 425, 425, 452, 669, 672, 681, 731, 782, 785], "highest_polar_longitudinal_frequency_cm-1": 742}, "structure": {"cell": {"a": 5.419, "b": 5.578, "c": 9.404, "beta": 124.6}, "sites": [["Ca", "4e", 0.2341, 0.0534, 0.7476], ["Rh", "2a", 0, 0, 0], ["Nb", "2d", 0.5, 0, 0.5], ["O", "4e", 0.1598, 0.2, 0.455], ["O", "4e", 0.2523, 0.7093, 0.4504], ["O", "4e", 0.3456, 0.0276, 0.253]], "relaxed_in": "r²SCAN", "starting_structure": "a calculated one from the Alexandria database"}, "ground_state": {"method": "r²SCAN", "program": "dft", "energy_above_hull_meV_per_atom": 0, "magnetic_order": "none"}, "notes_on_the_results": {"notes": ["The k-mesh may be coarse for the vibrations. It wasn't refined further, since a small error in their forces would change the static permittivity by under 4%.", "The least direct gap is only 1.39 eV in r²SCAN, whose gaps are usually too narrow, so the electronic permittivity and the figures that grow with it may be too large. In our tests r²SCAN's ε∞ was 7% above measurement in GaAs, but 29% in Cu₂O, whose band edge has d states.", "Of the 16.1 that the ions add to the mean permittivity, 1.77 comes from the vibration at 287 cm⁻¹ (kinetic energy 68% Nb, 16% O and 15% Rh). The lowest vibration that adds 0.1 or more is at 129 cm⁻¹ (46% Nb, 22% Rh, 18% O and 14% Ca), and adds 0.15. The polar vibrations' mean frequency, weighted by what each adds and taken over inverse squares, is 264 cm⁻¹.", "The lowest optical vibration's kinetic energy is 34% Nb, 27% Ca, 22% O and 17% Rh, and the highest one's 100% O.", "The structure's symmetry forbids piezoelectricity."], "on_the_method": {"known_error": "In our tests against measurements, in r²SCAN, electronic permittivities over 5, in transition metals' compounds, were typically 16% too high (12 crystals), and static ones from 20 to 40 were 16% off (20, mostly measured at room temperature)."}}, "run_times": {"this_property": ["r²SCAN DFPT Γ-point phonons, permittivity and Born charges with their ground state (20 atoms, 96 k-points, further k-points of its own for the field's response): 2.1 min on 16 vCPUs (Intel Xeon)."]}}